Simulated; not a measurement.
{"material": "amorphous Ta₄₆Si₃₆Hf₁₈ oxide", "family": "amorphous high-κ oxides", "design": {"base": "Ta", "second": "Si", "second_percent": 36, "third": "Hf", "third_percent": 18, "fourth": null, "fourth_percent": 0, "nitrogen": 0}, "nominal_atomic_percent": {"Hf": 5.57, "O": 69.04, "Si": 11.15, "Ta": 14.24}, "method": "The learned potential PET-MAD-S 1.6 cooled 6 melts of about 98 atoms (starting temperature 4200 to 4500 K) at 92 to 99 K/ps, with its pressure corrected to DFT's, to 45% of their starting temperature, and then to 300 K in a few ps. r²SCAN+rVV10 then relaxed each glass's atoms and volume at 0 K. Springs kept the hot anions from pairing. So fast a quench leaves more disorder than a real glass has, and the composition may really crystallise or unmix. VASP then calculated the cells in r²SCAN+rVV10 at one k-point, without spin. A cell counts as relaxed if no force is over 0.15 eV/Å. A learned potential proposes how the ions follow a strain or a field, and directions in which it slides are pinned. That can leave one cell's modulus a fifth too high. The moduli are Voigt's averages, an upper bound. Neighbours are counted within 1.32 times the cation's usual distance to its three nearest anions, and their means are over the cations. The mean bond length averages each kind of bond's median. The formation energy is from the elements' crystals and molecules, whose runs had their own cutoff and k-meshes, with no correction. The electrons' responses are plain r²SCAN's. The spectrum is of independent electrons on a finer mesh, with the empty bands raised by HSE06's shift. Tauc's line is fitted where α is 30,000 to 200,000 per cm, and no gap is given where it ends well below the cells' lowest transitions. The index is at 633 nm, from ε∞ in a finite field, with that spectrum's dispersion.", "check_against_measurements": {"summary": "Against measurements on dense films and bulk glasses of oxides and oxynitrides, this method's mean error, and its root-mean-square error in a change, were: density 1% low and 5% (45 cases); Young's modulus 18% low and 21% (29 cases); index 1% high and 3% (34 cases); dielectric constant κ 3% low and 37% (76 cases); Tauc gap 13% low and 23% (31 cases, and 1 with no value). Over amorphous materials of all sorts, they were 1% high and 2% for 50 bond lengths, and 1% high and 13% for 53 coordination numbers. No formation energy or thermal conductivity was compared.", "properties": {"density": {"bar": "met", "least_change_taken_as_resolved": "12%"}, "Young's modulus": {"bar": "missed, with an error in a change of 21% (23% among films), against a bar of 11% and 64% for predicting no change", "least_change_taken_as_resolved": "26%"}, "refractive index": {"bar": "missed, with an error in a change of 4.1% among films, against a bar of 3.5% and 19% for predicting no change", "least_change_taken_as_resolved": "7%"}, "dielectric constant κ": {"bar": "missed, with an error in a change of 37% (45% among films), against a bar of 15% and 90% for predicting no change", "least_change_taken_as_resolved": "57%"}, "Tauc gap": {"bar": "missed, with an error in a change of 23%, against a bar of 9% and 39% for predicting no change", "least_change_taken_as_resolved": "26%"}, "mean bond length": {"bar": "missed, with an error in a change of 2.7% among films, against a bar of 2% and 22% for predicting no change", "least_change_taken_as_resolved": "4%"}, "mean coordination number": {"bar": "missed, with an error in a change of 13% (15% among films), against a bar of 10% and 69% for predicting no change", "least_change_taken_as_resolved": "17%"}}}, "density_g_per_cm3": {"mean": 5.814, "standard_error": 0.087, "cells": 6}, "youngs_modulus_gpa": {"mean": 78.924, "standard_error": 5.2, "cells": 6}, "refractive_index": {"mean": 1.842, "standard_error": 0.019, "cells": 4}, "static_dielectric_constant": {"mean": 10.555, "standard_error": 0.412, "cells": 4}, "tauc_gap_ev": {"mean": 4.989, "standard_error": 0.061, "cells": 4}, "mean_coordination": {"mean": 4.995, "standard_error": 0.016, "cells": 6}, "mean_bond_length_angstrom": {"mean": 1.873, "standard_error": 0.002, "cells": 6}, "formation_energy_ev_per_atom": {"mean": -3.088, "standard_error": 0.007, "cells": 6}, "reuss_lower_bound_on_youngs_modulus_gpa": 67.291, "neighbours": {"Hf": {"O": {"number": 5.848, "median_distance_angstrom": 2.062}}, "O": {"Hf": {"number": 0.473, "median_distance_angstrom": 2.062}, "Si": {"number": 0.647, "median_distance_angstrom": 1.625}, "Ta": {"number": 1.12, "median_distance_angstrom": 1.936}}, "Si": {"O": {"number": 4.0, "median_distance_angstrom": 1.625}}, "Ta": {"O": {"number": 5.44, "median_distance_angstrom": 1.936}}}, "spectrum": {"note": "Near and below the gap it includes the defect states that so fast a quench leaves.", "photon_energy_ev": [4.0, 4.5, 5.0, 5.5, 6.0, 6.5, 7.0, 7.5, 8.0], "epsilon_2": [0.0, 0.001, 0.036, 0.43, 1.479, 2.706, 3.331, 3.383, 3.279]}, "notes_on_the_results": {"remarks": ["HSE06's highest filled and lowest empty levels at Γ, which may be a defect's, lie 4.97, 5.02, 4.41, 5.17 eV apart in the cells. It puts the six levels on each side of the gap 1.09 eV further apart, on average, than r²SCAN does.", "Tauc's line is fitted to the cells' mean r²SCAN spectrum of independent electrons, raised by that much, where α is 30,000 to 200,000 cm⁻¹. α first reaches 10,000 cm⁻¹ at 5.20 eV and 100,000 cm⁻¹ at 5.75 eV.", "The cells' own indices are 1.794, 1.850, 1.837, 1.887, and those cells' mean density is 5.753 g/cm³."]}, "run_times": ["melt and quench on the learned potential PET-MAD-S 1.6 (with VASP's single points, to correct its pressure), 6 runs (97 to 100 atoms): 4,128 to 7,981 s each on 4 vCPUs (AMD EPYC, Intel Xeon).", "r²SCAN+rVV10 relaxation in VASP, 6 runs (97 to 100 atoms): 592 to 3,566 s each on 16 vCPUs (AMD EPYC, Intel Xeon).", "r²SCAN response to a field in VASP, 4 runs (97 to 100 atoms): 2,108 to 3,222 s each on 16 vCPUs (AMD EPYC).", "r²SCAN response to a field in VASP (again, by damped steps, as the Born charges had missed their sum rule), 3 runs (97 to 100 atoms): 3,183 to 4,576 s each on 16 vCPUs (AMD EPYC).", "r²SCAN+rVV10 force constants in VASP, 4 runs (97 to 100 atoms): 455 to 626 s each on 16 vCPUs (AMD EPYC, Intel Xeon).", "r²SCAN+rVV10 elastic constants in VASP, 6 runs (97 to 100 atoms): 1,067 to 2,169 s each on 16 vCPUs (AMD EPYC, Intel Xeon).", "HSE06 levels in VASP, 4 runs (97 to 100 atoms): 170 to 312 s each on 16 vCPUs (AMD EPYC, Intel Xeon).", "r²SCAN optical spectrum in VASP, 4 runs (97 to 100 atoms): 656 to 1,224 s each on 16 vCPUs (AMD EPYC, Intel Xeon)."]}